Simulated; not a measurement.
{"material": "ZrO2 with Y on 6.25% of the cation sites, Ge on 3.12% of the cation sites and compensating vacancies on 1.56% of the O sites, stress-free", "series": ["Fluorite oxides with 2 Y on cation sites, 1 Ge on cation sites and 1 anion vacancy, in a cell of 32 formula units, stress-free: the host changes", "ZrO2 with 2 X on cation sites, 1 Ge on cation sites and 1 anion vacancy, in a cell of 32 formula units, stress-free: the element X changes", "ZrO2 with 2 Y on cation sites, 1 X on cation sites and 1 anion vacancy, in a cell of 32 formula units, stress-free: the element X changes", "ZrO2 with 2n Y on cation sites, n Ge on cation sites and n anion vacancies, in a cell of 32 formula units, stress-free: the number n changes"], "method": "Plane-wave PAW DFT in our DFT code, with static nuclei, in a neutral periodic cell of 32 formula units, Zr29Y2GeO63. Structures were searched with the learned potential PET-MAD, which also proposed the steps, and relaxed on r²SCAN+rVV10's forces at the k-point (¼, ¼, ¼). Values in r²SCAN, PBEsol and LDA are each relaxed again in that functional, on its own lattice, and HSE06's are single points on the r²SCAN+rVV10 structures. Energies, gaps and charges are taken on four k-points that include Γ, after a search for lower electronic states, which also tries spin in the main method, and in the others if the gap is narrow. A gap is between the last filled and the first empty level there, a defect's included. The smooth cutoff is centred at 570 eV, or 510 eV in HSE06. The cell's edges are free and its angles held. The polar phase's long axis is a, its polar and spacer layers alternate along b, and its polar axis is c. Space groups are those of the pure oxides. The starting state was tested for a plateau by relaxing its atoms further, towards 0.001 eV/Å, and then its cell if they moved, and any fall of over 0.5 meV per formula unit was kept. The reversed states and any minimum on a route weren't tested so. The cations are in one fixed quasi-random arrangement. Coordinations are Hoppe's effective ones, with their weighted bond lengths. The dopants' and vacancies' sites aren't searched again in the reversed state, so it can differ in energy. Uniform reversal is a climbing elastic band on which the rows of anions along c are held in step, as is the ions' net shift along a and b. The atoms are otherwise free. A barrier is its top over the starting state. That top wasn't tested for a second unstable direction, so a lower way may lie beside it. The polarisation is half the charge that a reversal moves along c, by Berry phases. Those phases, and the images' and the reversed state's energies, are at (¼, ¼, ¼). The steepest slope is the field along c at which the band's own path would run downhill throughout. Nothing is relaxed in a field, so it only estimates the intrinsic coercive field. Real films switch by nuclei and moving walls, at lower fields. The free path holds no atoms, and its barrier depends on the cell's size. It was searched with PET-MAD, on which its way between the saddles rests. The other methods have only the saddle that is highest in the main one.", "known_errors": ["The checks against measurements give mean differences, for r²SCAN+rVV10 unless another method is named. Our marks were set beforehand. A value's is in brackets, and changes between compositions or stresses have to be within 50% of their size, with 80% going the right way.", "The polarisation by the tetragonal route, against spontaneous ones inferred from Y-doped HfO2 films: 12% off on 3 values (mark 20%). This met our marks.", "That polarisation, against √3 times the remanent one of (111) HfO2 films with Ce, Y or Zr: 2.1 times as large on 5 values (mark 20%); the changes are 46% off; 2 of 2 go the right way. This missed our marks. A remanent value counts only the part of a film that is polar and switches.", "The steepest slope of a uniform reversal's energy against its polarisation, on the route where it's least, against the coercive fields along c of (111) HfO2 films with Ce, Y or Zr: 7.7 times as large on 5 values (mark 50%). This missed our marks. Films switch by nuclei and moving walls.", "Barriers have no measured values. Other dopants weren't checked, nor the effects of vacancies or strain.", "VASP's r²SCAN+rVV10 differs by 4% on 22 barriers (of 74 meV per formula unit on average).", "In undoped crystals, on 24 barriers (of 106 meV per formula unit on average), the differences from the RPA are 5% for r²SCAN+rVV10, 7% for r²SCAN, 5% for PBEsol, 9% for LDA and 12% for HSE06.", "The free path is searched twice, the second time harder, and the lower sound one is kept. ", "Our DFT code warns that the Berry phases' mesh is coarse, but 2×2×4 k-points changed 15 polarisations by 0.3% at most.", "Another quasi-random arrangement of the dopants changed 48 uniform barriers by 11% on average, and 37 meV per formula unit at most."], "starting_state": {"r²SCAN+rVV10": {"a_b_c_A": [5.269, 5.079, 5.107], "volume_per_cation_site_A3": 34.16, "by_element": {"Y": {"coordination": 6.7, "bond_A": 2.268, "bader_charge_e": 2.25}, "Zr": {"coordination": 6.6, "bond_A": 2.141, "bader_charge_e": 2.69}, "Ge": {"coordination": 4.0, "bond_A": 1.806, "bader_charge_e": 2.48}, "O": {"coordination": 3.2, "bond_A": 2.125, "bader_charge_e": -1.35}}, "mean_anion_shifts_from_fluorite_A": {"tetragonal_along_a": 0.335, "polar_along_c": 0.245, "antipolar_along_c": 0.231}}, "gap_eV": {"r²SCAN+rVV10": 4.07, "HSE06": 5.17}}, "uniform_reversal": {"by the tetragonal structure": {"motion": "The threefold oxygens go back through their fluorite sites, and the same layers end polar.", "barrier_meV_per_formula_unit": {"r²SCAN+rVV10": 31.9, "r²SCAN": 31.8, "PBEsol": 31.1, "LDA": 28.4, "HSE06": 32.1}, "polarisation_uC_per_cm2": {"r²SCAN+rVV10": 43.7, "r²SCAN": 42.2, "PBEsol": 45.4, "LDA": 45.7}, "steepest_slope_as_a_field_there_and_back_MV_per_cm": {"r²SCAN+rVV10": [9.1, 6.3], "r²SCAN": [7.8, 4.8], "PBEsol": [8.9, 6.2], "LDA": [11.9, 9.6]}, "reversed_state's_energy_meV_per_formula_unit": {"r²SCAN+rVV10": 26.8, "r²SCAN": 26.4, "PBEsol": 23.8, "LDA": 25.3}, "r²SCAN+rVV10": {"band": "It began as a straight one by the undistorted tetragonal structure, since a band by way of the relaxed tetragonal minimum was higher.", "note": "A structure on the way lies below both polar states, so they're only metastable against it.", "anions'_mean_travel_against_the_cations_A": 0.477, "effective_charge_of_an_anion_over_that_travel_e": -1.98, "images": {"charge_switched_uC_per_cm2": [0.0, 5.9, 11.9, 18.4, 25.8, 33.8, 44.7, 53.4, 61.9, 69.1, 74.3, 81.5, 87.4], "energy_meV_per_formula_unit": [0.0, 3.4, 9.6, 12.2, 7.0, -3.4, -8.2, 3.9, 20.0, 29.8, 31.9, 29.0, 26.8], "largest_force_left_eV_per_A": 0.03}}, "top": {"r²SCAN+rVV10": {"a_b_c_A": [5.252, 5.097, 5.105], "volume_per_cation_site_A3": 34.17, "by_element": {"Y": {"coordination": 6.8, "bond_A": 2.282, "bader_charge_e": 2.26}, "Zr": {"coordination": 6.3, "bond_A": 2.135, "bader_charge_e": 2.69}, "Ge": {"coordination": 4.8, "bond_A": 1.873, "bader_charge_e": 2.5}, "O": {"coordination": 3.2, "bond_A": 2.128, "bader_charge_e": -1.35}}, "mean_anion_shifts_from_fluorite_A": {"tetragonal_along_a": 0.307, "polar_along_c": -0.154, "antipolar_along_c": -0.134}}, "gap_eV": {"r²SCAN+rVV10": 4.07, "HSE06": 5.17}}}, "with the layers changing roles": {"motion": "The spacer layers turn polar as the polar ones turn into spacers. Halfway is the Pbcn structure, or the tetragonal one where the antipolar shift vanishes.", "barrier_meV_per_formula_unit": {"r²SCAN+rVV10": 30.7, "r²SCAN": 28.9, "PBEsol": 30.7, "LDA": 31.8, "HSE06": 28.3}, "polarisation_uC_per_cm2": {"r²SCAN+rVV10": 45.1, "r²SCAN": 43.4, "PBEsol": 46.2, "LDA": 47.7}, "steepest_slope_as_a_field_there_and_back_MV_per_cm": {"r²SCAN+rVV10": [9.1, 6.0], "r²SCAN": [7.5, 4.6], "PBEsol": [8.9, 5.9], "LDA": [12.3, 8.8]}, "reversed_state's_energy_meV_per_formula_unit": {"r²SCAN+rVV10": 22.7, "r²SCAN": 22.2, "PBEsol": 21.2, "LDA": 23.9}, "antipolar_shift_near_halfway_A": {"r²SCAN+rVV10": 0.02, "r²SCAN": 0.02, "PBEsol": 0.02, "LDA": 0.02}, "r²SCAN+rVV10": {"note": "A structure on the way lies below both polar states, so they're only metastable against it.", "anions'_mean_travel_against_the_cations_A": 0.495, "effective_charge_of_an_anion_over_that_travel_e": -1.97, "images": {"charge_switched_uC_per_cm2": [0.0, 0.5, 1.7, 4.5, 9.1, 15.5, 22.8, 32.1, 44.4, 55.6, 65.5, 75.0, 79.1, 84.5, 90.1], "energy_meV_per_formula_unit": [0.0, 0.1, 0.3, 2.0, 6.7, 11.4, 10.1, -0.2, -8.4, 6.5, 23.9, 30.5, 29.5, 25.7, 22.7], "largest_force_left_eV_per_A": 0.08}}, "top": {"r²SCAN+rVV10": {"a_b_c_A": [5.263, 5.103, 5.108], "volume_per_cation_site_A3": 34.29, "by_element": {"Y": {"coordination": 6.8, "bond_A": 2.275, "bader_charge_e": 2.26}, "Zr": {"coordination": 6.3, "bond_A": 2.134, "bader_charge_e": 2.69}, "Ge": {"coordination": 4.0, "bond_A": 1.809, "bader_charge_e": 2.46}, "O": {"coordination": 3.1, "bond_A": 2.12, "bader_charge_e": -1.35}}, "mean_anion_shifts_from_fluorite_A": {"tetragonal_along_a": 0.314, "polar_along_c": -0.161, "antipolar_along_c": 0.153}}, "gap_eV": {"r²SCAN+rVV10": 4.12, "HSE06": 5.23}}}, "across the cation planes": {"motion": "The threefold oxygens go on through a plane of cations, by the Pbcm structure. That moves charge the opposite way to the other two routes.", "barrier_meV_per_formula_unit": {"r²SCAN+rVV10": 125.1, "r²SCAN": 137.5, "PBEsol": 126.2, "LDA": 122.9, "HSE06": 157.1}, "polarisation_uC_per_cm2": {"r²SCAN+rVV10": 70.1, "r²SCAN": 71.1, "PBEsol": 69.4, "LDA": 70.1}, "steepest_slope_as_a_field_there_and_back_MV_per_cm": {"r²SCAN+rVV10": [17.8, 15.6], "r²SCAN": [18.8, 16.1], "PBEsol": [17.6, 15.9], "LDA": [18.0, 16.4]}, "reversed_state's_energy_meV_per_formula_unit": {"r²SCAN+rVV10": 7.4, "r²SCAN": 7.9, "PBEsol": 6.0, "LDA": 6.0}, "r²SCAN+rVV10": {"anions'_mean_travel_against_the_cations_A": 0.757, "effective_charge_of_an_anion_over_that_travel_e": -2.01, "images": {"charge_switched_uC_per_cm2": [0.0, 7.4, 17.3, 32.4, 51.2, 74.8, 92.6, 108.8, 122.3, 132.4, 140.1], "energy_meV_per_formula_unit": [0.0, 7.9, 41.1, 78.6, 109.4, 125.1, 113.0, 82.3, 46.2, 15.2, 7.4], "largest_force_left_eV_per_A": 0.04}}, "top": {"r²SCAN+rVV10": {"a_b_c_A": [5.288, 5.016, 5.025], "volume_per_cation_site_A3": 33.33, "by_element": {"Y": {"coordination": 6.6, "bond_A": 2.274, "bader_charge_e": 2.24}, "Zr": {"coordination": 6.2, "bond_A": 2.131, "bader_charge_e": 2.67}, "Ge": {"coordination": 4.8, "bond_A": 1.848, "bader_charge_e": 2.48}, "O": {"coordination": 3.0, "bond_A": 2.112, "bader_charge_e": -1.34}}, "mean_anion_shifts_from_fluorite_A": {"tetragonal_along_a": 0.373, "polar_along_c": 0.638, "antipolar_along_c": 0.636}}, "gap_eV": {"r²SCAN+rVV10": 3.9, "HSE06": 5.0}}}}, "easiest_uniform_route": {"r²SCAN+rVV10": "with the layers changing roles or by the tetragonal structure (within 2 meV)", "r²SCAN": "with the layers changing roles", "PBEsol": "with the layers changing roles or by the tetragonal structure (within 2 meV)", "LDA": "by the tetragonal structure", "HSE06": "with the layers changing roles"}, "lowest_free_path_found": {"search": "PET-MAD relaxed 14 paths, towards 3 reversed states. The one that was kept, by its r²SCAN+rVV10 top, began as the route with the layers changing roles, taken as a moving front. It has 2 high summits in PET-MAD, of which r²SCAN+rVV10 refined 1.", "barrier_meV_per_formula_unit": {"r²SCAN+rVV10": 26.4, "r²SCAN": 24.9, "PBEsol": 26.0, "LDA": 27.4, "HSE06": 23.9}, "PET-MAD": {"deepest_well_on_the_way_under_both_polar_states_meV_per_formula_unit": 3}, "r²SCAN+rVV10": {"barrier_eV_per_cell": 0.84, "barrier_over_the_lowest_uniform_one": 0.86, "rows_of_oxygen_at_the_top": {"under a fifth of the way": 0, "on their way": 4, "over four fifths of the way": 12}}, "top": {"r²SCAN+rVV10": {"a_b_c_A": [5.263, 5.101, 5.108], "volume_per_cation_site_A3": 34.28, "by_element": {"Y": {"coordination": 6.7, "bond_A": 2.269, "bader_charge_e": 2.25}, "Zr": {"coordination": 6.4, "bond_A": 2.136, "bader_charge_e": 2.69}, "Ge": {"coordination": 4.0, "bond_A": 1.804, "bader_charge_e": 2.47}, "O": {"coordination": 3.2, "bond_A": 2.122, "bader_charge_e": -1.35}}, "mean_anion_shifts_from_fluorite_A": {"tetragonal_along_a": 0.319, "polar_along_c": -0.181, "antipolar_along_c": 0.171}}, "gap_eV": {"r²SCAN+rVV10": 4.14, "HSE06": 5.24}}}, "changes": {"from": "ZrO2, stress-free", "the barrier to uniform reversal by the tetragonal structure, in meV per formula unit": {"r²SCAN+rVV10": -10.3, "r²SCAN": -9.0, "PBEsol": -10.4, "LDA": -10.6, "HSE06": -9.0, "methods_agree_on_the_sign": "yes"}, "the barrier to uniform reversal with the layers changing roles, in meV per formula unit": "Not compared, as the two cases' bands pass by different structures halfway.", "the barrier to uniform reversal across the cation planes, in meV per formula unit": {"r²SCAN+rVV10": -4.0, "r²SCAN": -4.9, "PBEsol": -8.6, "LDA": -7.8, "HSE06": -6.7, "methods_agree_on_the_sign": "yes"}, "the barrier on the lowest free path found, in meV per formula unit": {"r²SCAN+rVV10": -15.8, "r²SCAN": -15.9, "PBEsol": -15.6, "LDA": -10.9, "HSE06": -17.0, "methods_agree_on_the_sign": "yes", "note": "The two paths lead to different reversed states, by different routes, which the methods can rank differently. The two paths differ in kind, as only one has its rows in step at its top."}, "the polarisation that reverses by the tetragonal structure, in μC/cm²": {"r²SCAN+rVV10": -10.0, "r²SCAN": -9.5, "PBEsol": -9.1, "LDA": -10.7, "methods_agree_on_the_sign": "yes"}, "the polarisation that reverses across the cation planes, in μC/cm²": {"r²SCAN+rVV10": 3.6, "r²SCAN": 3.3, "PBEsol": 3.2, "LDA": 4.0, "methods_agree_on_the_sign": "yes"}}, "r²SCAN+rVV10_structure_at_the_top_with_the_layers_changing_roles": {"cell_A": [[10.526, 0.0, 0.0], [0.0, 10.207, 0.0], [0.0, 0.0, 10.215]], "fractional_positions": {"Y": "0.0055 0.0006 0.0223; 0.5062 0.4934 0.5256", "Zr": "0.0166 0.9971 0.5314; 0.9846 0.2527 0.2812; 0.9887 0.2557 0.7738; 0.9877 0.5183 0.0042; 0.0126 0.5050 0.5247; 0.9914 0.7655 0.2823; 0.9854 0.7616 0.7766; 0.2383 0.0009 0.2750; 0.2400 0.9882 0.7764; 0.2702 0.2505 0.0184; 0.2650 0.2497 0.5237; 0.2413 0.4933 0.7819; 0.2624 0.7592 0.0326; 0.2535 0.7448 0.5191; 0.5121 0.9949 0.0282; 0.5051 0.9913 0.5255; 0.4947 0.2522 0.2814; 0.4919 0.2560 0.7764; 0.5135 0.4979 0.0281; 0.4955 0.7507 0.2760; 0.4844 0.7540 0.7746; 0.7395 0.9969 0.2818; 0.7347 0.9934 0.7788; 0.7630 0.2581 0.0306; 0.7618 0.2573 0.5324; 0.7430 0.4963 0.2808; 0.7363 0.4915 0.7776; 0.7600 0.7620 0.0328; 0.7604 0.7561 0.5298", "Ge": "0.2462 0.5014 0.2601", "O": "0.1618 0.1352 0.1361; 0.0891 0.1236 0.3835; 0.1788 0.0930 0.6146; 0.0889 0.1093 0.8557; 0.1471 0.3857 0.3463; 0.1073 0.3532 0.6369; 0.1365 0.3698 0.9221; 0.1654 0.5805 0.1244; 0.0878 0.6371 0.3921; 0.1764 0.5888 0.6156; 0.0800 0.6031 0.8528; 0.1189 0.8597 0.1552; 0.1453 0.8817 0.4044; 0.1087 0.8544 0.6494; 0.1404 0.8573 0.8996; 0.4215 0.1519 0.1184; 0.3434 0.1226 0.3799; 0.4234 0.1470 0.6192; 0.3353 0.1397 0.8712; 0.3470 0.3957 0.1589; 0.3942 0.3582 0.4074; 0.3535 0.3772 0.6598; 0.3939 0.3832 0.9056; 0.4220 0.6536 0.1141; 0.3305 0.6175 0.3580; 0.4092 0.6527 0.6233; 0.3264 0.6413 0.8763; 0.3607 0.8963 0.1496; 0.3943 0.8622 0.4031; 0.3553 0.8882 0.6472; 0.3880 0.8823 0.9030; 0.6699 0.1034 0.1190; 0.5833 0.1000 0.3696; 0.6730 0.0986 0.6160; 0.5796 0.1013 0.8683; 0.6102 0.3640 0.1511; 0.6498 0.3585 0.3965; 0.6166 0.3556 0.6556; 0.6404 0.3630 0.9035; 0.6749 0.6020 0.1175; 0.5901 0.6064 0.3629; 0.6729 0.6105 0.6283; 0.5780 0.6020 0.8689; 0.6093 0.8629 0.1519; 0.6449 0.8627 0.4017; 0.6048 0.8635 0.6519; 0.6374 0.8614 0.9029; 0.9137 0.1611 0.1245; 0.8342 0.1496 0.3691; 0.9217 0.1481 0.6188; 0.8322 0.1413 0.8729; 0.8737 0.4002 0.1475; 0.8969 0.3884 0.4022; 0.8600 0.3909 0.6501; 0.8866 0.3811 0.8969; 0.9252 0.6625 0.1204; 0.8366 0.6464 0.3728; 0.9207 0.6470 0.6234; 0.8400 0.6291 0.8880; 0.8553 0.8918 0.1551; 0.8943 0.8939 0.4029; 0.8590 0.8878 0.6511; 0.8801 0.8783 0.8976"}}, "run_times": ["tighter r²SCAN+rVV10 relaxations of the phases in our DFT code, 12 runs (95 atoms): 36 to 373 s each on 8 vCPUs (AMD EPYC, Intel Xeon).", "one route's r²SCAN+rVV10 relaxations and elastic bands in our DFT code, with starts and steps from PET-MAD, 4 runs (95 atoms): 823 to 2,309 s each on 8 vCPUs (Intel Xeon).", "a search for paths with PET-MAD, and its r²SCAN+rVV10 saddles in our DFT code, 2 runs (95 atoms): 1,299 to 1,680 s each on 16 vCPUs (AMD EPYC, Intel Xeon).", "r²SCAN+rVV10 single points in our DFT code, with a search for lower electronic states and Bader charges (95 atoms): 2,328 s on 8 vCPUs (Intel Xeon).", "the phases, bands and saddle relaxed again in r²SCAN, in our DFT code, with steps from PET-MAD (95 atoms): 1,555 s on 8 vCPUs (Intel Xeon).", "tighter r²SCAN relaxations of the phases in our DFT code (95 atoms): 786 s on 8 vCPUs (AMD EPYC).", "r²SCAN single points in our DFT code, with a search for lower electronic states (95 atoms): 754 s on 8 vCPUs (Intel Xeon).", "the phases, bands and saddle relaxed again in PBEsol, in our DFT code, with steps from PET-MAD (95 atoms): 1,220 s on 8 vCPUs (Intel Xeon).", "tighter PBEsol relaxations of the phases in our DFT code (95 atoms): 259 s on 8 vCPUs (Intel Xeon).", "PBEsol single points in our DFT code, with a search for lower electronic states (95 atoms): 709 s on 8 vCPUs (Intel Xeon).", "the phases, bands and saddle relaxed again in LDA, in our DFT code, with steps from PET-MAD (95 atoms): 1,302 s on 8 vCPUs (Intel Xeon).", "tighter LDA relaxations of the phases in our DFT code (95 atoms): 193 s on 8 vCPUs (Intel Xeon).", "LDA single points in our DFT code, with a search for lower electronic states (95 atoms): 265 s on 8 vCPUs (Intel Xeon).", "HSE06 single points in our DFT code, with a search for lower electronic states (95 atoms): 2,851 s on 16 vCPUs (Intel Xeon).", "r²SCAN+rVV10 single points in our DFT code, with a search for lower electronic states and Berry phases (95 atoms): 1,463 s on 8 vCPUs (AMD EPYC).", "r²SCAN single points in our DFT code, with a search for lower electronic states and Berry phases (95 atoms): 5,184 s on 8 vCPUs (Intel Xeon).", "PBEsol single points in our DFT code, with a search for lower electronic states and Berry phases (95 atoms): 1,574 s on 8 vCPUs (Intel Xeon).", "LDA single points in our DFT code, with a search for lower electronic states and Berry phases (95 atoms): 1,152 s on 8 vCPUs (Intel Xeon).", "r²SCAN+rVV10 single points in our DFT code, with a search for lower electronic states, 2 runs (95 atoms): 115 to 698 s each on 8 vCPUs (AMD EPYC, Intel Xeon).", "HSE06 single points in our DFT code, with a search for lower electronic states (95 atoms): 12 s on one H100."]}